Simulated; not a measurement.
{"formula": "Rb2MgZnF6", "space_group": "P4/mmm", "property": "spin–orbit splittings at the band edges", "method": {"name": "r²SCAN with spin–orbit coupling", "program": "dft", "known_error": "In our tests on 11 semiconductors with no atom heavier than tellurium, r²SCAN's split-off energies were typically 5% under the measured ones (in Carrier and Wei, arXiv:cond-mat/0403409), while its gaps are usually too narrow, and its spin splittings have had only one test against measurement (Sakano et al., arXiv:1205.3005)."}, "notes": ["The bands, and so the gap, were made self-consistent with spin–orbit coupling, with no atom moved.", "The crystal has an inversion, which with time reversal keeps every level twofold, so no band's spins are split.", "The remaining notes are on the crystal's structure and ground state.", "The gap of a halide in r²SCAN is typically 25 to 35% too narrow, by our tests."], "structure": {"cell": {"a": 5.776, "c": 4.083}, "sites": [["Rb", "2e", 0, 0.5, 0.5], ["Mg", "1a", 0, 0, 0], ["Zn", "1c", 0.5, 0.5, 0], ["F", "1b", 0, 0, 0.5], ["F", "1d", 0.5, 0.5, 0.5], ["F", "4j", 0.2472, 0.2472, 0]], "relaxed_in": "r²SCAN", "starting_structure": "a calculated one, made by putting other elements into a structure from the Materials Project or the Crystallography Open Database and relaxing it with the learned potential PET-OMat"}, "values": {"r²SCAN_gap_without_the_coupling_eV": 5.99, "r²SCAN_gap_with_the_coupling_eV": 5.99, "valence_top_at": "A", "conduction_bottom_at": "Γ", "valence_spin_splitting_meV": 0, "valence_spin_splitting_coefficient_α_eV_Å": 0, "conduction_spin_splitting_meV": 0, "conduction_spin_splitting_coefficient_α_eV_Å": 0}, "ground_state": {"method": "r²SCAN", "program": "dft", "energy_above_hull_meV_per_atom": 1, "magnetic_order": "none"}, "notes_on_the_results": {"notes": ["Without the coupling, neither edge is a threefold level that lies clear of the other bands, so no split-off energy is given."]}, "run_times": {"this_property": ["r²SCAN+SOC single point with band energies (10 atoms, 72 k-points, with a search for the band edges over many further k-points): 6 s on 16 vCPUs (AMD EPYC)."]}}